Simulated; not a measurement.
{"formula": "FrAuPo", "space_group": "Pmma", "property": "Mössbauer parameters", "of": {"nucleus": "197Au"}, "method": {"name": "r²SCAN+rVV10", "program": "dft", "known_error": "Those of linear gold(I) were 11 to 38% too small, and those of square-planar gold(III) up to 1.9 mm/s off, most of all where the measured one is near zero."}, "notes": ["Spin–orbit coupling is left out, which can move the gradients at and beside Au and Po. In our tests it moved some heavy elements' by next to nothing, and Bi's in Bi₂Se₃ by over half.", "The line was fitted to shifts from −1.47 to +2.45 mm/s, so one outside that range may be further off.", "The remaining notes are on the crystal's structure and ground state.", "Nearly all the compounds of Fr and Po from which the hull is built are copies of like elements' compounds, so a missing competing phase is likelier than usual.", "The ground state's two gaps alone don't show whether spin–orbit coupling has inverted the bands.", "Without spin–orbit coupling, the gap in r²SCAN+rVV10 of a compound of Pb, Bi or Po can be far wider than the real one, as it is in PbTe and Bi₂Te₃.", "With spin–orbit coupling a gap in r²SCAN+rVV10 is usually too narrow, unless the bands are inverted, so it needn't be nearer the real one than the gap without."], "values": {"sites": {"Au": {"isomer_shift_mm_per_s": null, "quadrupole_splitting_mm_per_s": -4.34, "Vzz_1e21_V_per_m2": -39.9, "asymmetry": 0.4, "Vzz_axis": "towards a neighbouring Po"}}}, "structure": {"cell": {"a": 6.091, "b": 5.607, "c": 7.328}, "sites": [["Fr", "2e", 0.25, 0, 0.2695], ["Au", "2b", 0, 0.5, 0], ["Po", "2f", 0.25, 0.5, 0.6938]], "relaxed_in": "r²SCAN+rVV10", "starting_structure": "a guess, made by putting other elements into another crystal's structure, with its cell estimated from like compounds, by learned potentials and a fit to DFT's volumes"}, "ground_state": {"method": "r²SCAN+rVV10", "program": "dft", "energy_above_hull_meV_per_atom": 0, "magnetic_order": "none"}, "notes_on_the_results": {"notes": ["The parameters are for atoms at rest. Velocities are for the γ ray of 77.3 keV. The splitting has the sign of eQVzz, for the ground level's tabulated quadrupole moment Q of +547 mb (Stone, IAEA, INDC(NDS)-0833, 2021).", "At Au the isomer shift comes out as +2.63 mm/s.", "By Löwdin's projections in the DFT code, Au's d orbitals hold 9.80 electrons, and dxy + dx²−y² − (dxz + dyz)/2 − dz² is +0.14, with z along the axis of Vzz. These counts move charge from anions to cations, so they compare only between sites with like neighbours, and to about 0.03 electron. A positive imbalance makes Vzz more positive, but uneven p orbitals, which aren't counted, often outweigh it.", "The isomer shift is against a source in Pt, from the density at the nucleus by a straight line that is fitted to the measured shifts of 12 sites. It misses those by nearly a fifth of their range, so the shift isn't given as a value."]}, "run_times": {"this_property": ["r²SCAN+rVV10 single point with electric field gradients (6 atoms, 160 k-points): 16 s on 4 vCPUs (Intel Xeon).", "r²SCAN+rVV10 single point (6 atoms, 160 k-points): 31 s on 4 vCPUs (Intel Xeon).", "Together these used 3.1 vCPU-minutes."]}}